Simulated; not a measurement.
{"material": "amorphous SiO₂/largely crystalline HfO₂ with an oxide layer of 50% Sn and 50% Zr", "family": "dipole layers between amorphous silica and largely crystalline hafnia", "design": {"dopant": "Zr", "codopant": "Sn", "share": 50}, "added_cations_1e14_per_cm2": {"Sn": 3.63, "Zr": 3.63}, "method": "Learned potentials made this structure. NEP89 quenched the two films, and PET-MAD relaxed them, and then, with every mass set to 25 u, melted the middle of the stack at 5000 K, held it at 3200 K for 4.5 ps, cooled it to 1400 K in 9 ps and then to 100 K, and relaxed it. r²SCAN at 500 eV (PAW, Γ point, dipole correction) then relaxed it for up to 12 steps, towards 0.12 eV/Å. Atoms tagged 0 stayed where the potentials put them, and those tagged 2 moved as one body. The undoped stacks' and crystalline oxides' values were calculated beforehand in the DFT code, with the same PAW files. A threshold shift is the vacuum step of a blank, which is the same stack with a layer of HfO₂, less this stack's.", "check_against_measurements": "This method missed its check: for six elements, differences between mean shifts were 0.32 V off, where 0.25 was allowed and predicting no change gives 0.44. That supports a large change's direction, and not its size. The other quantities are unchecked. No measured shift was compared for Sn. No measured shift was compared for Zr.", "limits": "There is no silicon channel, gate metal or fixed charge, and the layer was put at the interface by hand. The potentials have no explicit long-range electrostatics. PET-MAD's energies favour large dipoles more than r²SCAN's do, so it probably exaggerates differences between layers. The slab's free faces can set its gap. The melt's height is fixed by an assumed volume for each oxide, which the added thickness mostly repeats.", "note": "This is one small glass. Its step scatters from glass to glass by 0.6 to 1.2 V, depending on the layer, so only the mean of many is a prediction. A state's shares are as the DFT code divides it among the atoms, and another division would give other shares.", "zero_of_the_shifts": "The blank only adds HfO₂ to HfO₂, which should shift nothing, yet its vacuum step lies 0.26 ± 0.05 V from that of the stack with no layer, for an unknown cause. So the zero of these shifts is unsure by about that much, and those from the blank were mostly more negative than the measured ones. This layer's mean shift is negative from the blank and positive from the stack with no layer, so the calculation doesn't show which way it moves a threshold.", "threshold_shift_of_all_cells_V": {"mean": -0.092, "standard_error": 0.066, "cells": 121, "mean_from_the_stack_with_no_layer": 0.193}, "r2SCAN": {"vacuum_step_hafnia_less_silica_eV": -1.057, "slab_gap_eV": 2.934, "highest_filled_state_shares": {"O": 0.96, "Si": 0.0, "Hf": 0.04, "Sn": 0.0, "Zr": 0.0}, "lowest_empty_state_shares": {"O": 0.53, "Si": 0.0, "Hf": 0.07, "Sn": 0.33, "Zr": 0.07}, "threshold_shift_V": 0.51, "largest_force_left_eV_per_angstrom": 0.097, "dopants": {"Sn": {"effective_coordination_number": 5.11, "oxygen_bond_angstrom": 2.03, "share_of_its_oxygens_on_Si": 0.17, "share_of_its_oxygens_on_Hf": 0.83}, "Zr": {"effective_coordination_number": 4.74, "oxygen_bond_angstrom": 2.051, "share_of_its_oxygens_on_Si": 0.37, "share_of_its_oxygens_on_Hf": 0.58}}, "Si_O_Si_bridges": 42, "oxygens_on_one_Si": 12, "O_O_bonds": 0}, "structure_from_the_learned_potentials": {"cell_angstrom": [10.5, 10.5, 29.0], "elements": "O O Si Si O O O O O Si O O O Si Si Si O O Si O Si O O Si O Si O Si O O O O O O O Si Si O Si O Si Si Si O O O Si Si O Si O O O O Si O O Si O O O O O O Si O O O O O Si O Hf O O O O Hf Hf Hf O O O O O Hf O Hf O Hf O O O O Hf Hf O O Hf O O O Hf Hf Hf O O O O Hf O O Hf O O Hf Hf O O O O O O O O Hf O Hf O O O O Hf O O O Hf Hf O Hf O O Hf O Sn O O O O O Sn O O O O Zr O Zr Sn O O O Zr O O Zr Sn O", "tags": "010111000101001111101011001110110110000000100001010000011011101101010011221212221111212121112222121211121222112221121122122111121112122122211212111111111111111111111111", "positions_angstrom": [[4.548, 9.423, 6.127], [9.8, 3.475, 9.224], [1.286, 8.733, 8.736], [0.65, 2.63, 9.534], [2.702, 8.237, 15.187], [6.754, 0.936, 14.947], [8.358, 1.677, 8.297], [8.595, 7.397, 7.59], [8.01, 4.345, 7.402], [4.586, 6.374, 10.142], [7.079, 8.586, 5.637], [0.664, 1.571, 10.771], [4.397, 6.359, 8.514], [4.321, 5.8, 7.017], [5.505, 8.69, 12.099], [4.127, 8.942, 14.832], [8.861, 8.656, 9.955], [8.934, 4.766, 12.285], [9.597, 5.945, 11.426], [0.946, 1.65, 8.279], [9.34, 7.376, 9.036], [2.76, 8.645, 8.048], [5.857, 1.295, 9.507], [5.359, 4.041, 11.511], [8.089, 6.135, 5.411], [7.242, 4.876, 6.058], [7.084, 8.386, 12.0], [4.326, 1.878, 9.633], [5.37, 10.313, 12.176], [6.336, 0.711, 5.155], [4.837, 7.841, 10.85], [3.159, 5.848, 10.715], [6.229, 2.314, 7.194], [4.841, 8.234, 13.551], [2.105, 3.924, 12.346], [0.662, 1.818, 6.668], [0.393, 9.435, 6.061], [3.767, 2.085, 8.129], [6.037, 2.273, 5.597], [2.039, 2.406, 6.092], [8.977, 3.139, 7.866], [6.831, 1.205, 8.195], [1.838, 0.392, 10.931], [0.237, 0.528, 5.762], [6.647, 10.227, 7.574], [4.456, 2.57, 5.456], [3.451, 2.866, 6.712], [8.626, 8.655, 11.591], [1.895, 8.942, 5.619], [1.961, 4.812, 10.992], [9.952, 2.892, 6.583], [6.951, 3.549, 5.085], [3.434, 4.455, 6.994], [9.718, 8.455, 5.468], [8.378, 7.651, 6.003], [4.334, 3.252, 10.488], [1.761, 3.774, 9.759], [3.227, 8.516, 6.474], [1.716, 0.181, 12.524], [0.663, 5.705, 11.251], [3.284, 0.879, 10.389], [3.613, 6.975, 6.147], [6.138, 2.76, 12.142], [5.792, 5.319, 10.557], [6.135, 9.835, 6.077], [8.931, 6.083, 9.937], [0.512, 7.299, 8.913], [9.574, 4.567, 14.976], [0.296, 9.447, 7.674], [5.799, 5.492, 6.451], [8.845, 3.87, 13.622], [1.415, 9.553, 10.117], [1.514, 0.055, 22.385], [5.349, 8.809, 21.906], [0.596, 5.154, 17.535], [0.146, 0.059, 23.858], [1.182, 0.26, 20.061], [9.351, 1.805, 23.485], [1.513, 7.055, 22.384], [9.351, 8.803, 23.488], [8.567, 4.983, 17.668], [7.796, 1.66, 18.737], [2.576, 8.256, 17.831], [8.649, 2.661, 16.358], [5.394, 7.058, 23.864], [7.448, 4.506, 16.018], [8.206, 0.055, 23.913], [7.844, 5.131, 19.638], [2.626, 1.805, 22.101], [0.8, 5.29, 19.638], [1.357, 7.149, 20.27], [4.199, 3.048, 19.431], [0.146, 7.058, 23.858], [8.206, 3.556, 23.912], [4.098, 8.804, 23.489], [6.762, 7.055, 22.39], [1.138, 2.257, 15.194], [0.098, 5.311, 21.901], [0.355, 8.934, 19.768], [7.874, 1.805, 22.102], [0.477, 7.226, 16.083], [6.127, 5.53, 18.418], [2.388, 1.948, 19.114], [1.513, 3.555, 22.384], [2.909, 1.647, 15.703], [8.205, 7.054, 23.915], [5.394, 0.057, 23.863], [7.875, 5.306, 22.101], [3.956, 0.078, 14.658], [4.052, 9.664, 18.126], [7.876, 8.804, 22.102], [5.394, 3.557, 23.864], [4.098, 5.304, 23.49], [6.743, 3.521, 20.266], [1.585, 3.45, 20.228], [4.099, 1.804, 23.491], [5.745, 1.75, 19.747], [7.223, 6.978, 20.347], [0.099, 8.809, 21.901], [5.348, 5.31, 21.907], [3.794, 0.528, 19.581], [0.146, 3.556, 23.856], [2.953, 3.556, 23.912], [0.088, 10.207, 14.994], [9.107, 9.982, 19.894], [9.603, 1.794, 19.75], [2.456, 0.235, 17.091], [6.763, 0.054, 22.391], [6.504, 0.0, 20.351], [4.095, 2.623, 14.348], [4.801, 4.922, 12.788], [2.954, 0.055, 23.913], [9.341, 6.898, 17.273], [0.098, 1.81, 21.899], [2.627, 8.805, 22.098], [10.354, 8.839, 17.84], [9.35, 5.305, 23.486], [6.762, 3.556, 22.39], [5.347, 1.81, 21.906], [2.308, 6.388, 16.788], [5.025, 8.808, 16.227], [2.953, 7.055, 23.911], [7.381, 8.835, 19.696], [2.626, 5.305, 22.1], [7.035, 1.548, 16.811], [5.444, 8.419, 18.796], [2.976, 2.883, 17.276], [0.344, 2.104, 18.202], [9.468, 3.816, 19.913], [7.788, 8.182, 17.805], [4.446, 4.426, 18.0], [9.172, 10.016, 12.259], [2.775, 5.468, 18.576], [7.315, 3.886, 14.164], [4.413, 5.995, 16.552], [1.126, 9.18, 16.291], [9.445, 2.407, 13.345], [5.562, 1.332, 13.446], [3.267, 4.39, 13.82], [9.436, 7.373, 12.182], [2.233, 4.962, 15.328], [5.479, 0.762, 17.771], [10.393, 0.666, 13.281], [9.599, 6.596, 19.282], [5.962, 3.363, 16.844], [0.04, 3.425, 16.45], [5.983, 7.237, 17.191], [7.447, 6.525, 15.947]]}, "structure_after_r2SCAN": {"cell_angstrom": [10.5, 10.5, 29.0], "elements": "O O Si Si O O O O O Si O O O Si Si Si O O Si O Si O O Si O Si O Si O O O O O O O Si Si O Si O Si Si Si O O O Si Si O Si O O O O Si O O Si O O O O O O Si O O O O O Si O Hf O O O O Hf Hf Hf O O O O O Hf O Hf O Hf O O O O Hf Hf O O Hf O O O Hf Hf Hf O O O O Hf O O Hf O O Hf Hf O O O O O O O O Hf O Hf O O O O Hf O O O Hf Hf O Hf O O Hf O Sn O O O O O Sn O O O O Zr O Zr Sn O O O Zr O O Zr Sn O", "tags": "010111000101001111101011001110110110000000100001010000011011101101010011221212221111212121112222121211121222112221121122122111121112122122211212111111111111111111111111", "positions_angstrom": [[4.548, 9.423, 6.127], [9.82, 3.462, 9.222], [1.286, 8.733, 8.736], [0.678, 2.626, 9.528], [2.937, 7.859, 15.003], [6.995, 0.504, 14.677], [8.358, 1.677, 8.297], [8.595, 7.397, 7.59], [8.01, 4.345, 7.402], [4.691, 6.25, 10.103], [7.079, 8.586, 5.637], [0.745, 1.567, 10.757], [4.397, 6.359, 8.514], [4.321, 5.8, 7.017], [5.694, 8.519, 11.972], [4.352, 8.58, 14.664], [8.924, 8.641, 9.942], [9.014, 4.735, 12.282], [9.703, 5.886, 11.396], [0.946, 1.65, 8.279], [9.355, 7.352, 9.028], [2.76, 8.645, 8.048], [5.864, 1.265, 9.495], [5.515, 3.887, 11.425], [8.089, 6.135, 5.411], [7.242, 4.876, 6.058], [7.27, 8.245, 11.988], [4.333, 1.821, 9.612], [5.501, 10.13, 12.006], [6.336, 0.711, 5.155], [5.044, 7.713, 10.717], [3.286, 5.759, 10.753], [6.229, 2.314, 7.194], [5.036, 7.944, 13.355], [2.202, 3.791, 12.266], [0.662, 1.818, 6.668], [0.393, 9.435, 6.061], [3.767, 2.085, 8.129], [6.037, 2.273, 5.597], [2.039, 2.406, 6.092], [8.977, 3.139, 7.866], [6.831, 1.205, 8.195], [1.877, 0.369, 10.915], [0.237, 0.528, 5.762], [6.647, 10.227, 7.574], [4.456, 2.57, 5.456], [3.451, 2.866, 6.712], [8.789, 8.594, 11.581], [1.895, 8.942, 5.619], [2.065, 4.728, 10.949], [9.952, 2.892, 6.583], [6.951, 3.549, 5.085], [3.434, 4.455, 6.994], [9.718, 8.455, 5.468], [8.378, 7.651, 6.003], [4.358, 3.164, 10.514], [1.83, 3.744, 9.682], [3.227, 8.516, 6.474], [1.827, 0.145, 12.514], [0.755, 5.599, 11.195], [3.329, 0.796, 10.358], [3.613, 6.975, 6.147], [6.33, 2.59, 11.956], [5.893, 5.167, 10.455], [6.135, 9.835, 6.077], [8.973, 6.056, 9.938], [0.512, 7.299, 8.913], [9.716, 4.248, 14.916], [0.296, 9.447, 7.674], [5.799, 5.492, 6.451], [8.981, 3.693, 13.511], [1.409, 9.532, 10.127], [1.804, -0.572, 22.136], [5.639, 8.183, 21.657], [0.848, 4.706, 17.366], [0.436, -0.568, 23.609], [1.448, -0.339, 19.783], [9.641, 1.178, 23.236], [1.803, 6.429, 22.135], [9.641, 8.177, 23.239], [8.91, 4.346, 17.46], [8.084, 1.067, 18.488], [2.763, 7.768, 17.672], [8.825, 2.139, 16.093], [5.684, 6.432, 23.615], [7.583, 3.996, 15.967], [8.496, -0.572, 23.664], [8.114, 4.533, 19.414], [2.916, 1.178, 21.852], [1.03, 4.685, 19.458], [1.626, 6.528, 20.031], [4.462, 2.439, 19.162], [0.436, 6.431, 23.609], [8.496, 2.929, 23.663], [4.388, 8.177, 23.24], [7.052, 6.429, 22.141], [1.21, 1.844, 14.988], [0.389, 4.684, 21.652], [0.636, 8.319, 19.522], [8.164, 1.179, 21.852], [0.753, 6.724, 15.858], [6.473, 4.882, 18.022], [2.647, 1.347, 18.832], [1.804, 2.929, 22.135], [3.012, 1.185, 15.434], [8.495, 6.428, 23.666], [5.684, -0.57, 23.613], [8.165, 4.68, 21.852], [4.201, -0.29, 14.531], [4.308, 9.121, 17.916], [8.166, 8.178, 21.853], [5.684, 2.93, 23.615], [4.388, 4.678, 23.241], [7.014, 2.919, 20.014], [1.842, 2.825, 19.969], [4.389, 1.177, 23.242], [6.019, 1.151, 19.506], [7.42, 6.349, 20.088], [0.389, 8.183, 21.652], [5.638, 4.683, 21.658], [4.062, -0.047, 19.369], [0.436, 2.93, 23.607], [3.243, 2.929, 23.663], [0.282, 9.838, 14.932], [9.386, 9.372, 19.682], [9.884, 1.185, 19.525], [2.699, -0.223, 16.896], [7.053, -0.572, 22.141], [6.782, -0.601, 20.102], [4.195, 2.244, 14.107], [5.006, 4.713, 12.755], [3.244, -0.572, 23.664], [9.611, 6.34, 17.018], [0.389, 1.183, 21.65], [2.917, 8.179, 21.849], [10.564, 8.257, 17.617], [9.64, 4.678, 23.237], [7.052, 2.929, 22.141], [5.637, 1.184, 21.657], [2.554, 5.896, 16.659], [5.274, 8.331, 16.02], [3.243, 6.428, 23.662], [7.651, 8.23, 19.483], [2.916, 4.679, 21.85], [7.283, 0.961, 16.575], [5.672, 7.83, 18.569], [3.21, 2.371, 17.01], [0.562, 1.565, 17.951], [9.731, 3.222, 19.707], [8.038, 7.642, 17.592], [4.678, 3.843, 17.756], [9.309, 9.951, 12.255], [3.065, 4.894, 18.382], [7.457, 3.552, 14.061], [4.652, 5.493, 16.34], [1.335, 8.694, 16.096], [9.619, 2.281, 13.133], [5.795, 1.118, 13.256], [3.462, 4.074, 13.688], [9.64, 7.326, 12.139], [2.417, 4.485, 15.219], [5.776, 0.147, 17.566], [10.54, 0.542, 13.349], [9.822, 6.036, 19.069], [6.112, 2.72, 16.625], [0.159, 3.001, 16.322], [6.236, 6.736, 16.943], [7.722, 6.01, 15.773]]}, "run_times": ["melt and quench of 2 cells with the learned potential PET-MAD, 64 runs (168 atoms): 2,034 to 7,077 s each on 4 vCPUs (AMD EPYC, Intel Xeon).", "r²SCAN relaxation, 127 runs (168 atoms): 129 to 1,223 s each on 16 vCPUs (AMD EPYC, Intel Xeon).", "HSE06 single point, 4 runs (168 atoms): 592 to 696 s each on 16 vCPUs (AMD EPYC, Intel Xeon)."]}